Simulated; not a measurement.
{"formula": "BaHfN2", "space_group": "P4/nmm", "property": "electric field gradients and quadrupole couplings", "method": {"name": "r²SCAN", "program": "dft", "known_error": "In our tests on 74 crystals, 83 quadrupole couplings of various elements lay typically 10% from the measured ones, and within 25% four times in five, though small ones can be far off."}, "notes": ["The gradients are for atoms at rest. Vzz is the tensor's principal value of largest size. A coupling is the size of eQVzz/h, for the isotope's tabulated quadrupole moment Q (Stone, IAEA, INDC(NDS)-0833, 2021). A site's number counts its element's sites in the structure's order.", "Spin–orbit coupling is left out, which can move the gradients at and beside Hf. In our tests it moved some heavy elements' by next to nothing, and Bi's in Bi₂Se₃ by over half.", "The remaining notes are on the crystal's structure and ground state.", "The gap in r²SCAN is typically 20 to 30% too narrow, by our tests."], "values": {"sites": {"Ba": {"Vzz_1e21_V_per_m2": 10.3, "asymmetry": 0.0, "isotope": "137Ba", "quadrupole_coupling_size_MHz": 58.9, "highest_NQR_line_MHz": 29.4}, "Hf": {"Vzz_1e21_V_per_m2": 7.12, "asymmetry": 0.0, "isotope": "177Hf", "quadrupole_coupling_size_MHz": 580, "highest_NQR_line_MHz": 124}, "N1": {"Vzz_1e21_V_per_m2": 1.37, "asymmetry": 0.0, "Vzz_axis": "along c", "isotope": "14N", "quadrupole_coupling_size_MHz": 0.676, "highest_NQR_line_MHz": 0.507}, "N2": {"Vzz_1e21_V_per_m2": -2.22, "asymmetry": 0.0, "Vzz_axis": "along c (towards a neighbouring Hf)", "isotope": "14N", "quadrupole_coupling_size_MHz": 1.1, "highest_NQR_line_MHz": 0.824}}}, "structure": {"origin_choice": 2, "cell": {"a": 4.132, "c": 8.394}, "sites": [["Ba", "2c", 0.25, 0.25, 0.3486], ["Hf", "2c", 0.25, 0.25, 0.9145], ["N", "2a", 0.75, 0.25, 0], ["N", "2c", 0.25, 0.25, 0.679]], "relaxed_in": "r²SCAN", "starting_structure": "a calculated one from the Materials Project"}, "ground_state": {"method": "r²SCAN", "program": "dft", "energy_above_hull_meV_per_atom": 0, "magnetic_order": "none"}, "notes_on_the_results": {"notes": ["By Löwdin's projections, N1's p orbital along the axis of Vzz holds 1.43 electrons, and the two across it 1.43 each on average; N2's p orbital along the axis of Vzz holds 1.41 electrons, and the two across it 1.39 each on average. These counts move charge from anions to cations, so they compare only between sites with like neighbours, and to about 0.03 electron. So small an imbalance says little about the gradient."]}, "run_times": {"this_property": ["r²SCAN single point with electric field gradients (8 atoms, 294 k-points): 4 s on 4 vCPUs (AMD EPYC).", "r²SCAN single point (8 atoms, 294 k-points): 5 s on 4 vCPUs (AMD EPYC).", "Together these used 36 vCPU-seconds."]}}